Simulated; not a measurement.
{"formula": "AgAlO2", "space_group": "P6_3/mmc", "property": "point defect", "of": {"defect": "Be on Al's site"}, "method": {"name": "HSE06 supercell at one k-point, with the atoms held where r²SCAN left them after a search in PBEsol, and corrected for its size", "program": "VASP 6.6.1, with our DFT code for the band gap and the permittivities, and pydefect 0.10.1 for the correction", "known_error": "Only two deep acceptors' levels were checked, which were 0.06 and 0.13 eV deeper than measured; it binds localised holes less deeply than our study in r²SCAN, by up to 2 eV in the widest gaps."}, "notes": ["Charges from +1 to −1 were calculated, in a supercell of 96 atoms whose images lie 10.0 Å apart. There, at one mean-value k-point, away from Γ, VASP relaxed six defect structures with PBEsol, and then, with r²SCAN, the best at each charge that the defect held. A relaxation stops, often at its first step in the second functional, once it is predicted to gain under 4 meV more in the first or 8 meV in the second, and that gain is counted. One that runs out of steps may have up to 50 meV left. The size correction (after Kumagai and Oba) uses a static permittivity of 8.1 to 11.0 by axis.", "Only the nearest neighbours are listed, so longer bonds may be left out.", "The remaining notes are on the crystal's structure and ground state.", "r²SCAN puts Cu's and Ag's filled d levels too high, so such a compound's gap is typically 0.8 to 1.5 eV too narrow, and can close."], "caution": "Some of these results are doubtful; see the notes after them.", "structure": {"cell": {"a": 2.88, "c": 12.26}, "sites": [["Ag", "2c", "1/3", "2/3", 0.25], ["Al", "2a", 0, 0, 0], ["O", "4f", "1/3", "2/3", 0.0779]], "relaxed_in": "r²SCAN", "starting_structure": "a measured one from the Crystallography Open Database"}, "values": {"host_band_gap_eV": 2.84, "stable_charges": [0, -1], "further_charges_may_be_stable": true, "transition_levels": [{"charges": "0/-1", "above_valence_band_eV": null, "below_conduction_band_eV": null}]}, "ground_state": {"method": "r²SCAN", "program": "our DFT code", "energy_above_hull_meV_per_atom": 0, "magnetic_order": "none"}, "notes_on_the_results": {"notes": ["VASP then ran HSE06 on three of the defect's structures and on the perfect cell, with the atoms held. Those are the states that were stable in r²SCAN or might become so, and the hybrid hasn't tested any other charge. The valence-band top is the perfect cell's highest level, moved by r²SCAN's step from its k-point to the true top, and the gap of 2.8 eV is HSE06's by our DFT code.", "A carrier is widely spread in the hybrid. In so small a cell its exchange with itself and the size correction then make its level too deep, so that isn't settled. In our tests such acceptors came out 0.15 to 0.35 eV deeper than measured.", "As the Fermi level rises through the gap, the defect's charge goes from 0 to −1. (0/−1) isn't settled, and came out 0.41 eV above the valence-band top and 2.43 eV below the conduction-band bottom. No positive state was found to be stable in the gap (but no starting structure put a second hole into the first one's distortion).", "Counting from the valence-band top, the study from r²SCAN's energies, in the same gap, has (0/−1) at 0.56 eV. That study's energy at a charge of 0 isn't plain r²SCAN's, whose self-interaction tends to spread a carrier. The trapped hole's energy is taken from its orbital, as calculated in the same structure without that carrier.", "At a charge of −1, it has 6 O at 1.87 to 1.94 Å, where Al had 6 O at 1.92 Å. At a charge of 0, with one unpaired electron and 51% of the atoms' spin on four Ag and four O, it has 6 O at 1.87 to 1.93 Å, where Al had 6 O at 1.92 Å.", "At a charge of 0 a carrier has a wide orbital, which in so small a cell gains up to 0.12 eV too much by exchange with itself, so it may be bound that much less. With self-interaction taken out, the study in r²SCAN traps a hole 0.56 eV from the valence-band top, at a charge of 0. Methods can differ by half an eV or more on such a carrier, even on one structure.", "HSE06 often makes so wide a gap too narrow, by a few tenths of an eV or, in the widest, by over 2 eV, so levels may lie further from one edge or both than is given, and one just inside the true gap may be missed."]}, "run_times": {"this_property": ["Our DFT code, r²SCAN single point (8 atoms, 128 k-points): 5 s on 4 vCPUs (AMD EPYC).", "Our DFT code, HSE06 single point with band energies (8 atoms, 128 k-points, bands at 2 k-points): 14 s on 16 vCPUs (AMD EPYC).", "Our DFT code, r²SCAN single point with band energies (8 atoms, 300 k-points, bands at 4 k-points): 5 s on 4 vCPUs (AMD EPYC).", "Our DFT code, r²SCAN DFPT Γ-point phonons, permittivity and Born charges with their ground state (8 atoms, 300 k-points, further k-points of its own for the field's response): 13 s on 16 vCPUs (AMD EPYC).", "pydefect, finite-size charge corrections, 11 runs: 2 to 3 s each on 4 vCPUs, summing to 25 s.", "Its runs, timed or not, include those on the perfect crystal, and the semilocal search for the defect's structures."]}}